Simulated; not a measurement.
{"formula": "CaPbMo2O8", "space_group": "P-3m1", "property": "refractive index and optical absorption", "method": {"name": "r²SCAN with spin–orbit coupling, by independent particles, with the shift that would give HSE06's gap without the coupling, and without excitons, local fields or phonons", "program": "dft", "known_error": "In our tests it missed 15 measured gaps of compounds of Tl, Pb or Bi by 0.4 eV on average, mostly too low, and eight refractive indices were 4% too high."}, "notes": ["Each transition is smeared by 0.1 eV, which limits how well an onset is placed.", "The onsets share the error of HSE06's gap. In our tests on 35 oxides of early transition metals to which it gave over 4 eV, HSE06's gap was always wider than the measured one, mostly an edge of absorption, by 1.0 eV on average.", "The remaining notes are on the crystal's structure and ground state.", "In a wide-gap oxide of Ti, V, Nb, Ta, Mo or W, the gap in r²SCAN is typically 0 to 15% below the measured edge of absorption, by our tests.", "With spin–orbit coupling a gap in r²SCAN is usually too narrow, so it needn't be nearer the real one than the gap without."], "values": {"refractive_index_at_long_wavelengths": 1.94, "electronic_permittivity": 3.78, "refractive_index_at_589_nm": 2.0, "birefringence_at_long_wavelengths": 0.011, "birefringence_at_589_nm": 0.001, "abbe_number": 25, "onset_of_direct_absorption_at_1_per_μm_eV": 4.35, "onset_above_band_gap_eV": 0.01, "onset_of_direct_absorption_at_10_per_μm_eV": 4.78, "direct_absorption_at_589_nm_per_μm": 0, "efficiency_of_an_ideal_solar_cell_0.5_μm_thick_by_direct_absorption_percent": 0.0}, "structure": {"cell": {"a": 5.917, "c": 7.066}, "sites": [["Ca", "1a", 0, 0, 0], ["Pb", "1b", 0, 0, 0.5], ["Mo", "2d", "1/3", "2/3", 0.2992], ["O", "2d", "1/3", "2/3", 0.5436], ["O", "6i", 0.1675, 0.8325, 0.2228]], "relaxed_in": "r²SCAN", "starting_structure": "a calculated one from the Alexandria database"}, "ground_state": {"method": "r²SCAN", "program": "dft", "energy_above_hull_meV_per_atom": 85, "magnetic_order": "none"}, "notes_on_the_results": {"notes": ["Every transition is moved up by 0.86 eV, which without the coupling would make the least direct gap 4.73 eV, as in HSE06. The coupling narrows r²SCAN's least direct gap by 0.39 eV, to 3.48 eV, which the shift makes 4.34 eV. It narrows r²SCAN's band gap by 0.39 eV, and the same change turns the 4.73 eV in HSE06 into 4.34 eV.", "Some polarisation reaches 1 per μm at 4.34 eV, and at 4.56 eV all of them do, a spread of 0.22 eV. By axis, it is first reached at 4.34 eV across c and 4.56 eV along c.", "Up to 11 eV, the mean ε₂, smoothed by 0.1 eV, has peaks of 5.2 at 6.5 eV, 5.7 at 8.2 eV and 6.6 at 9.3 eV.", "Without the coupling, by the same functional and shift, absorption would reach 1 per μm at 4.73 eV, which is at its band gap of 4.73 eV; the spread between polarisations would be 0.47 eV; the index at 589 nm would be 1.98; the Abbe number would be 26.3; a film's efficiency would be 0.0%."]}, "run_times": {"this_property": ["r²SCAN single point (12 atoms, 4×4×4 k-mesh): 9 s on 4 vCPUs (Intel Xeon).", "HSE06 single point with band energies (12 atoms, 36 k-points, bands at 3 k-points): 24 s on 16 vCPUs (Intel Xeon).", "r²SCAN+SOC single point with band energies (12 atoms, 4×4×4 k-mesh, with a search for the band edges over many further k-points): 13 s on 16 vCPUs (Intel Xeon).", "r²SCAN+SOC single point with independent-particle optics (12 atoms, 100 k-points, 6,400-point k-mesh for the optics, 216 bands): 13 min on 16 vCPUs (Intel Xeon).", "r²SCAN single point with independent-particle optics (12 atoms, 100 k-points, 6,400-point k-mesh for the optics, 108 bands): 60 s on 16 vCPUs (Intel Xeon).", "r²SCAN single point with independent-particle optics (12 atoms, 100 k-points, 108 bands, k·p interpolation between the k-points): 68 s on 4 vCPUs (Intel Xeon).", "Together these used 4.0 vCPU-hours."]}}